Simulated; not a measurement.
{"material": "amorphous SiO₂/largely crystalline HfO₂ with an oxide layer of 75% Ge and 25% Zr", "family": "dipole layers between amorphous silica and largely crystalline hafnia", "design": {"dopant": "Zr", "codopant": "Ge", "share": 75}, "added_cations_1e14_per_cm2": {"Ge": 5.44, "Zr": 1.81}, "method": "Learned potentials made this structure. NEP89 quenched the two films, and PET-MAD relaxed them, and then, with every mass set to 25 u, melted the middle of the stack at 5000 K, held it at 3200 K for 4.5 ps, cooled it to 1400 K in 9 ps and then to 100 K, and relaxed it. r²SCAN at 500 eV (PAW, Γ point, dipole correction) then relaxed it for up to 12 steps, towards 0.12 eV/Å. Atoms tagged 0 stayed where the potentials put them, and those tagged 2 moved as one body. The undoped stacks' and crystalline oxides' values were calculated beforehand in the DFT code, with the same PAW files. A threshold shift is the vacuum step of a blank, which is the same stack with a layer of HfO₂, less this stack's.", "check_against_measurements": "This method missed its check: for six elements, differences between mean shifts were 0.32 V off, where 0.25 was allowed and predicting no change gives 0.44. That supports a large change's direction, and not its size. The other quantities are unchecked. No measured shift was compared for Ge. No measured shift was compared for Zr.", "limits": "There is no silicon channel, gate metal or fixed charge, and the layer was put at the interface by hand. The potentials have no explicit long-range electrostatics. PET-MAD's energies favour large dipoles more than r²SCAN's do, so it probably exaggerates differences between layers. The slab's free faces can set its gap. The melt's height is fixed by an assumed volume for each oxide, which the added thickness mostly repeats.", "note": "This is one small glass. Its step scatters from glass to glass by 0.6 to 1.2 V, depending on the layer, so only the mean of many is a prediction. A state's shares are as the DFT code divides it among the atoms, and another division would give other shares.", "zero_of_the_shifts": "The blank only adds HfO₂ to HfO₂, which should shift nothing, yet its vacuum step lies 0.26 ± 0.05 V from that of the stack with no layer, for an unknown cause. So the zero of these shifts is unsure by about that much, and those from the blank were mostly more negative than the measured ones. This layer's mean shift is negative from the blank and positive from the stack with no layer, so the calculation doesn't show which way it moves a threshold.", "threshold_shift_of_all_cells_V": {"mean": -0.076, "standard_error": 0.07, "cells": 124, "mean_from_the_stack_with_no_layer": 0.179}, "r2SCAN": {"vacuum_step_hafnia_less_silica_eV": -2.054, "slab_gap_eV": 3.697, "highest_filled_state_shares": {"O": 0.96, "Si": 0.01, "Hf": 0.01, "Zr": 0.01, "Ge": 0.01}, "lowest_empty_state_shares": {"O": 0.55, "Si": 0.02, "Hf": 0.16, "Zr": 0.01, "Ge": 0.25}, "threshold_shift_V": 1.286, "largest_force_left_eV_per_angstrom": 0.106, "dopants": {"Ge": {"effective_coordination_number": 4.37, "oxygen_bond_angstrom": 1.79, "share_of_its_oxygens_on_Si": 0.29, "share_of_its_oxygens_on_Hf": 0.5}, "Zr": {"effective_coordination_number": 4.19, "oxygen_bond_angstrom": 2.021, "share_of_its_oxygens_on_Si": 0.3, "share_of_its_oxygens_on_Hf": 0.4}}, "Si_O_Si_bridges": 43, "oxygens_on_one_Si": 10, "O_O_bonds": 0}, "structure_from_the_learned_potentials": {"cell_angstrom": [10.5, 10.5, 29.0], "elements": "O Si Si O O Si Si O O Si O O O O O O Si Si O O O O O Si O O O O O Si O O Si Si Si O O O O O Si O Si O O Si O Si O O O O O O Si Si Si O Si O Si O O O O O Si Si Si O O O O O Hf O O O O O Hf O Hf O Hf O O O O Hf O O O O O Hf O Hf Hf O Hf O O Hf Hf O O O O Hf O O Hf O O Hf Hf O Hf Hf O Hf Hf O O O Hf O O O O Hf O Hf O O Hf Hf O O O O O O Zr Ge Ge O Ge O Ge O O O O O O O Ge O Zr O O O O O Ge O", "tags": "100010010110110111110011000011111010011100101100100110011100101100100111222212212121221211222221122221211212112212211212111111212112211222111111111111111111111111111111", "positions_angstrom": [[4.785, 10.072, 14.254], [0.858, 0.258, 6.497], [0.683, 7.931, 6.149], [0.767, 7.976, 7.779], [6.431, 9.592, 17.856], [5.648, 7.048, 6.404], [1.409, 3.101, 6.562], [6.432, 5.787, 14.47], [6.904, 7.275, 5.351], [4.855, 10.421, 12.675], [10.103, 8.151, 12.015], [8.52, 2.298, 8.025], [5.884, 9.434, 11.943], [8.438, 10.195, 11.458], [2.857, 6.079, 7.869], [4.443, 4.939, 12.981], [0.4, 6.978, 12.803], [6.178, 2.602, 11.699], [8.108, 5.448, 12.057], [2.09, 9.128, 10.004], [10.346, 3.455, 6.304], [1.143, 9.414, 5.615], [5.25, 1.397, 12.224], [9.933, 9.563, 11.273], [4.306, 6.373, 5.748], [8.108, 4.556, 6.803], [7.948, 8.412, 7.436], [8.141, 2.042, 5.551], [7.744, 7.851, 11.068], [8.081, 2.973, 9.489], [0.314, 5.55, 11.942], [1.039, 5.386, 9.5], [4.673, 5.178, 11.406], [8.178, 8.204, 5.815], [7.142, 9.315, 10.955], [1.36, 10.481, 8.02], [1.685, 6.778, 5.621], [2.682, 1.24, 10.165], [6.547, 9.544, 9.453], [0.69, 0.074, 11.631], [8.206, 0.493, 6.105], [6.148, 6.028, 7.552], [0.259, 4.532, 10.661], [6.993, 0.261, 7.2], [1.809, 7.695, 13.16], [2.205, 10.417, 11.015], [1.627, 2.932, 8.149], [8.802, 3.104, 6.628], [10.01, 9.328, 9.654], [5.395, 8.51, 7.133], [6.852, 3.969, 9.054], [9.359, 3.811, 10.133], [3.416, 5.934, 10.655], [9.749, 0.4, 6.619], [2.838, 5.842, 6.275], [2.22, 2.711, 9.652], [7.462, 6.31, 10.822], [5.2, 3.679, 11.031], [6.639, 9.308, 7.868], [1.596, 1.596, 5.929], [0.669, 1.045, 15.354], [2.412, 4.269, 5.989], [5.869, 6.159, 10.934], [6.928, 3.155, 13.018], [9.667, 7.594, 5.626], [8.064, 9.692, 5.11], [2.669, 5.373, 9.322], [0.899, 9.18, 8.87], [7.376, 5.182, 8.12], [8.091, 6.075, 9.311], [1.212, 3.21, 10.841], [3.332, 3.867, 9.406], [4.591, 6.608, 22.078], [4.261, 8.357, 23.889], [3.112, 10.108, 23.463], [7.07, 4.858, 23.843], [10.272, 10.443, 14.469], [9.514, 8.361, 23.886], [7.113, 10.111, 21.884], [0.686, 2.568, 14.801], [0.449, 1.358, 22.357], [10.134, 6.663, 14.218], [5.706, 4.857, 22.365], [5.938, 8.357, 20.159], [3.116, 3.108, 23.461], [1.818, 4.863, 23.839], [8.467, 8.175, 19.652], [7.118, 6.602, 21.882], [3.707, 10.217, 18.302], [10.137, 8.686, 18.691], [4.589, 3.108, 22.07], [4.587, 10.111, 22.079], [9.84, 6.612, 22.074], [1.816, 1.358, 23.829], [9.513, 4.863, 23.89], [2.352, 10.176, 19.86], [3.842, 3.003, 18.348], [8.369, 6.608, 23.466], [5.704, 1.36, 22.368], [9.511, 1.354, 23.885], [8.367, 3.109, 23.472], [3.522, 6.613, 18.143], [1.863, 3.112, 21.877], [2.307, 3.018, 19.826], [4.661, 8.349, 18.35], [7.119, 3.109, 21.885], [8.875, 5.813, 17.21], [9.839, 3.112, 22.081], [6.169, 6.56, 18.083], [10.114, 4.547, 18.426], [9.833, 10.108, 22.068], [7.072, 8.358, 23.835], [7.116, 5.183, 16.37], [1.863, 10.105, 21.876], [1.868, 6.608, 21.877], [7.278, 3.238, 19.655], [7.272, 6.565, 19.773], [4.258, 1.363, 23.889], [7.193, 10.017, 19.641], [3.115, 6.607, 23.464], [3.264, 8.323, 19.938], [0.183, 6.73, 16.087], [2.119, 6.619, 19.713], [3.237, 4.883, 19.911], [0.733, 4.783, 20.088], [0.626, 1.404, 20.269], [0.454, 4.862, 22.362], [9.958, 0.966, 16.615], [1.82, 8.36, 23.834], [8.518, 4.989, 19.743], [0.781, 8.4, 20.289], [8.367, 10.107, 23.465], [7.069, 1.362, 23.844], [4.652, 4.888, 18.348], [6.575, 3.854, 17.85], [4.26, 4.854, 23.884], [0.453, 8.362, 22.358], [5.701, 8.359, 22.365], [3.125, 2.926, 15.838], [5.926, 4.834, 20.167], [3.239, 1.37, 20.32], [6.501, 1.386, 20.018], [0.716, 4.765, 16.595], [0.931, 10.283, 18.377], [3.623, 1.423, 17.008], [5.842, 9.97, 15.972], [9.129, 10.01, 15.754], [9.021, 0.045, 18.94], [10.316, 1.327, 18.614], [2.107, 0.418, 15.733], [4.278, 5.591, 14.6], [4.612, 8.754, 16.336], [4.888, 5.047, 16.221], [3.278, 10.13, 12.227], [0.536, 6.795, 18.319], [2.443, 5.254, 14.685], [7.32, 2.086, 10.618], [1.022, 2.694, 18.172], [7.512, 4.708, 13.543], [9.562, 8.555, 16.648], [2.912, 8.638, 14.568], [5.404, 1.12, 16.345], [4.229, 7.29, 14.33], [1.723, 7.91, 15.959], [9.076, 2.732, 18.739], [8.331, 4.283, 15.039], [1.751, 3.85, 15.445], [7.481, 9.962, 15.252]]}, "structure_after_r2SCAN": {"cell_angstrom": [10.5, 10.5, 29.0], "elements": "O Si Si O O Si Si O O Si O O O O O O Si Si O O O O O Si O O O O O Si O O Si Si Si O O O O O Si O Si O O Si O Si O O O O O O Si Si Si O Si O Si O O O O O Si Si Si O O O O O Hf O O O O O Hf O Hf O Hf O O O O Hf O O O O O Hf O Hf Hf O Hf O O Hf Hf O O O O Hf O O Hf O O Hf Hf O Hf Hf O Hf Hf O O O Hf O O O O Hf O Hf O O Hf Hf O O O O O O Zr Ge Ge O Ge O Ge O O O O O O O Ge O Zr O O O O O Ge O", "tags": "100010010110110111110011000011111010011100101100100110011100101100100111222212212121221211222221122221211212112212211212111111212112211222111111111111111111111111111111", "positions_angstrom": [[4.655, 10.177, 14.164], [0.858, 0.258, 6.497], [0.683, 7.931, 6.149], [0.767, 7.976, 7.779], [6.171, 9.733, 17.653], [5.648, 7.048, 6.404], [1.409, 3.101, 6.562], [6.516, 5.967, 14.272], [6.904, 7.275, 5.351], [4.803, 10.466, 12.588], [10.055, 8.14, 11.838], [8.52, 2.298, 8.025], [5.834, 9.445, 11.927], [8.39, 10.196, 11.437], [2.857, 6.079, 7.869], [4.325, 4.886, 12.935], [0.335, 6.998, 12.67], [6.17, 2.624, 11.658], [8.151, 5.395, 11.973], [2.065, 9.11, 10.013], [10.346, 3.455, 6.304], [1.143, 9.414, 5.615], [5.214, 1.426, 12.145], [9.887, 9.598, 11.204], [4.306, 6.373, 5.748], [8.108, 4.556, 6.803], [7.948, 8.412, 7.436], [8.141, 2.042, 5.551], [7.676, 7.841, 11.089], [8.078, 2.968, 9.475], [0.312, 5.548, 11.873], [1.029, 5.359, 9.449], [4.64, 5.167, 11.372], [8.178, 8.204, 5.815], [7.1, 9.306, 10.95], [1.36, 10.481, 8.02], [1.685, 6.778, 5.621], [2.67, 1.236, 10.15], [6.522, 9.538, 9.449], [0.649, 0.091, 11.603], [8.206, 0.493, 6.105], [6.148, 6.028, 7.552], [0.249, 4.516, 10.613], [6.993, 0.261, 7.2], [1.715, 7.765, 13.016], [2.156, 10.426, 10.982], [1.627, 2.932, 8.149], [8.802, 3.104, 6.628], [9.984, 9.415, 9.587], [5.395, 8.51, 7.133], [6.852, 3.969, 9.054], [9.362, 3.799, 10.09], [3.4, 5.952, 10.624], [9.749, 0.4, 6.619], [2.838, 5.842, 6.275], [2.218, 2.71, 9.641], [7.45, 6.299, 10.809], [5.182, 3.684, 10.988], [6.639, 9.308, 7.868], [1.596, 1.596, 5.929], [0.407, 1.186, 15.12], [2.412, 4.269, 5.989], [5.86, 6.133, 10.957], [6.891, 3.195, 12.979], [9.667, 7.594, 5.626], [8.064, 9.692, 5.11], [2.658, 5.367, 9.304], [0.899, 9.18, 8.87], [7.376, 5.182, 8.12], [8.083, 6.087, 9.3], [1.212, 3.209, 10.829], [3.328, 3.867, 9.399], [4.33, 6.767, 21.839], [4.0, 8.516, 23.65], [2.852, 10.267, 23.224], [6.809, 5.017, 23.604], [10.023, 10.575, 14.252], [9.253, 8.52, 23.647], [6.852, 10.27, 21.644], [0.4, 2.707, 14.559], [0.188, 1.517, 22.117], [9.993, 6.714, 14.043], [5.444, 5.016, 22.125], [5.679, 8.516, 19.935], [2.854, 3.266, 23.221], [1.557, 5.022, 23.6], [8.206, 8.337, 19.438], [6.858, 6.761, 21.642], [3.427, 10.352, 18.061], [9.868, 8.834, 18.471], [4.328, 3.267, 21.831], [4.326, 10.269, 21.839], [9.579, 6.77, 21.834], [1.555, 1.517, 23.59], [9.252, 5.022, 23.65], [2.086, 10.323, 19.613], [3.543, 3.188, 18.09], [8.108, 6.767, 23.227], [5.443, 1.519, 22.129], [9.25, 1.513, 23.645], [8.106, 3.268, 23.232], [3.255, 6.753, 17.911], [1.602, 3.271, 21.638], [2.036, 3.185, 19.581], [4.399, 8.48, 18.148], [6.858, 3.267, 21.646], [8.63, 6.016, 17.058], [9.578, 3.271, 21.842], [5.903, 6.721, 17.877], [9.83, 4.694, 18.2], [9.572, 10.267, 21.829], [6.811, 8.516, 23.596], [6.912, 5.344, 16.162], [1.602, 10.264, 21.637], [1.607, 6.766, 21.637], [7.016, 3.39, 19.42], [7.029, 6.714, 19.538], [3.997, 1.521, 23.65], [6.943, 10.174, 19.432], [2.854, 6.766, 23.225], [3.008, 8.47, 19.726], [0.018, 6.908, 15.899], [1.87, 6.769, 19.482], [2.989, 5.04, 19.702], [0.478, 4.936, 19.839], [0.348, 1.565, 20.027], [0.193, 5.021, 22.123], [9.703, 1.117, 16.388], [1.559, 8.519, 23.594], [8.259, 5.125, 19.546], [0.522, 8.563, 20.056], [8.106, 10.266, 23.226], [6.808, 1.521, 23.605], [4.4, 5.037, 18.126], [6.294, 4.008, 17.658], [3.999, 5.013, 23.644], [0.192, 8.52, 22.119], [5.44, 8.518, 22.125], [2.876, 3.09, 15.572], [5.666, 5.0, 19.945], [2.966, 1.53, 20.047], [6.243, 1.536, 19.804], [0.478, 4.915, 16.405], [0.656, 10.423, 18.142], [3.342, 1.582, 16.785], [5.612, 10.118, 15.838], [8.887, 10.16, 15.543], [8.748, 0.199, 18.7], [10.051, 1.474, 18.362], [1.85, 0.595, 15.523], [3.919, 5.646, 14.435], [4.383, 8.864, 16.15], [4.681, 5.179, 15.975], [3.226, 10.139, 12.188], [0.316, 6.974, 18.094], [2.123, 5.382, 14.462], [7.32, 2.086, 10.604], [0.765, 2.822, 17.916], [7.521, 4.742, 13.486], [9.352, 8.699, 16.414], [2.819, 8.732, 14.386], [5.141, 1.27, 16.195], [4.096, 7.327, 14.144], [1.562, 8.061, 15.755], [8.808, 2.879, 18.503], [8.191, 4.26, 15.052], [1.452, 3.965, 15.239], [7.237, 10.11, 15.086]]}, "run_times": ["melt and quench of 2 cells with the learned potential PET-MAD, 64 runs (168 atoms): 2,061 to 5,232 s each on 4 vCPUs (AMD EPYC, Intel Xeon).", "r²SCAN relaxation, 128 runs (168 atoms): 105 to 713 s each on 16 vCPUs (AMD EPYC, Intel Xeon).", "HSE06 single point, 3 runs (168 atoms): 410 to 518 s each on 16 vCPUs (AMD EPYC)."]}